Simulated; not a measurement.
{"formula": "C12H10CuN2O6", "space_group": "Cc", "property": "effective masses", "method": {"name": "r²SCAN+rVV10 without spin–orbit coupling or phonons, as the bare bands' conductivity masses, averaged over each edge's carriers at 300 K", "program": "The DFT code and BoltzTraP2 26.3.1", "known_error": "We have no test on magnets or on bands as narrow as its electrons', whose masses depend strongly on the functional, and whose real carriers often hop as small polarons."}, "notes": ["A carrier's mass is the harmonic mean over directions.", "The distance to the next band is the least at one k-point, among the states within 0.1 eV of the edge.", "The moments are held in their order, which a real crystal may have lost at 300 K. Another order, even of nearly the same energy, can halve or double a heavy mass.", "Values are capped at 50 mₑ. A heavier mass is only rough, and the interpolation's noise can make it far too light.", "Coordinates of k are in the reciprocal axes of the conventional cell.", "The remaining notes are on the crystal's structure and ground state.", "r²SCAN binds monovalent Cu in oxides too weakly against divalent Cu and the metal, by about 0.1 eV for each Cu atom in our test against measurement. So it makes Cu₂O unstable against CuO and Cu, though the real one is stable.", "Without a U, the gap in r²SCAN+rVV10 of a compound with moments on an open d shell can be several times too narrow.", "r²SCAN+rVV10 can choose the wrong magnetic order, or give one to a crystal that really has none."], "caution": "Some of these results are doubtful; see the notes after them.", "values": {"electron_mass_mₑ": 21, "electron_masses_by_direction_mₑ": {"at 9° from c": 14, "at 9° from the normal to the bc plane": 22, "along b": 39}, "electron_density_of_states_mass_mₑ": 11, "effective_density_of_conduction_states_at_300_K_per_cm3": 9e+20, "conduction_bottom_at": "zone-boundary point k = (0, 0, 0.5)", "distance_to_the_next_conduction_band_of_its_spin_eV": 1.4, "hole_mass_mₑ": 2.3, "hole_masses_by_direction_mₑ": {"along b": 1.3, "along a": 1.8, "normal to the ab plane": "over 50"}, "hole_density_of_states_mass_mₑ": 4.7, "effective_density_of_valence_states_at_300_K_per_cm3": 2.6e+20, "valence_top_at": "zone-boundary point k = (0.5, 0.5, 0)", "distance_to_the_next_valence_band_of_its_spin_eV": 0.11}, "structure": {"cell": {"a": 11.277, "b": 8.283, "c": 12.259, "beta": 94.66}, "sites": [["N", "4a", 0, 0.0162, 0], ["N", "4a", 0.0096, 0.0227, 0.3213], ["H", "4a", 0.0412, 0.318, 0.0558], ["H", "4a", 0.1274, 0.4147, 0.5437], ["H", "4a", 0.1358, 0.2092, 0.7311], ["H", "4a", 0.2088, 0.1743, 0.2424], ["H", "4a", 0.1924, 0.1522, 0.4954], ["H", "4a", 0.2198, 0.4844, 0.7182], ["H", "4a", 0.2397, 0.1197, 0.1237], ["H", "4a", 0.3372, 0.134, 0.4476], ["H", "4a", 0.3048, 0.2991, 0.5314], ["H", "4a", 0.3549, 0.1078, 0.9115], ["Cu", "4a", 0.0147, 0.0283, 0.1616], ["C", "4a", 0.0336, 0.0807, 0.9053], ["C", "4a", 0.0814, 0.3509, 0.9818], ["C", "4a", 0.0827, 0.2417, 0.895], ["C", "4a", 0.1304, 0.4964, 0.4752], ["C", "4a", 0.1309, 0.2927, 0.7988], ["C", "4a", 0.181, 0.4497, 0.3801], ["C", "4a", 0.1787, 0.4454, 0.7907], ["C", "4a", 0.2685, 0.2177, 0.4675], ["C", "4a", 0.3938, 0.2808, 0.0571], ["C", "4a", 0.4151, 0.2152, 0.789], ["C", "4a", 0.4507, 0.3698, 0.973], ["C", "4a", 0.4574, 0.3449, 0.8626], ["O", "4a", 0.1795, 0.1132, 0.178], ["O", "4a", 0.2359, 0.3053, 0.3689], ["O", "4a", 0.341, 0.1497, 0.0337], ["O", "4a", 0.3645, 0.0897, 0.8305], ["O", "4a", 0.3992, 0.3466, 0.151], ["O", "4a", 0.4266, 0.227, 0.6902]], "relaxed_in": "r²SCAN+rVV10", "starting_structure": "a measured one from the Crystallography Open Database"}, "ground_state": {"method": "r²SCAN+rVV10", "program": "dft", "energy_above_hull_meV_per_atom": 211, "magnetic_order": "antiferromagnetic"}, "notes_on_the_results": {"notes": ["The conduction band comes within 0.02 eV of its bottom at the zone-boundary point k = (0.5, 0.5, −0.5) too.", "The valence band comes within 0.02 eV of its top at the zone-boundary point k = (0.5, 0.5, −0.5) too.", "Holes, whose edge lies at the zone-boundary point k = (0.5, 0.5, 0): 1.33 mₑ along b, 1.75 along a and over 1400 normal to the ab plane, with a harmonic mean of 2.27. Their band comes within 0.02 eV of that edge at the zone-boundary point k = (0.5, 0.5, −0.5), where the gap counts as direct. Their density-of-states mass, with all bands and valleys, is 4.73 mₑ. At the edge's own wavevector, the next band of its spin lies 0.36 eV lower. Among the states within 0.1 eV of the edge, that vertical distance falls to about 0.11 eV.", "The gap of these bands, 1.11 eV, is well under HSE06's, 2.63, but HSE06 can overstate the gaps of such compounds, so either may be the nearer.", "The remaining notes are on the crystal's structure and ground state.", "Its volume ends 5% smaller than in the measured structure from which it began. The calculation leaves out thermal and zero-point expansion."]}, "run_times": {"this_property": ["r²SCAN+rVV10 single point with band energies, 6 runs (62 atoms, 72 k-points, spin-polarised): from 90 s (bands at 1 k-point) to 7.8 min (bands at 320 k-points) on 16 vCPUs (AMD EPYC), summing to 32 min.", "BoltzTraP2, band interpolation and Boltzmann transport (62 atoms, 6 bands, 568 irreducible k-points): 7 s on 4 vCPUs (AMD EPYC).", "Together these used 8.4 vCPU-hours."]}}